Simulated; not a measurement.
{"formula": "MnSnO3", "space_group": "R3c", "property": "band gap", "method": {"name": "HSE06, without phonons or spin–orbit coupling, but for the values that name the coupling", "program": "dft", "known_error": "In our tests on eight chalcogenides of divalent manganese, HSE06 missed the measured gap by 0.3 eV on average, and was about 1 eV too narrow in the one oxide."}, "notes": ["HSE06's band edges were sought on its k-mesh, at points where the ground state's bands lie at or near their edges, and where its own levels pointed to a narrower gap. So a place that symmetry doesn't fix is usually taken from those bands, and is only rough.", "That is with the moments along c, and is only an estimate, since a magnet's band edges may be other states in the two methods.", "Coordinates of k are in the reciprocal axes of the conventional cell.", "The remaining notes are on the crystal's structure and ground state.", "r²SCAN+U can choose the wrong magnetic order, or give one to a crystal that really has none."], "caution": "The crystal's structure or ground state is in some doubt; see the notes after the results.", "structure": {"cell": {"a": 5.393, "c": 14.072}, "sites": [["Mn", "6a", 0, 0, 0], ["Sn", "6a", 0, 0, 0.2186], ["O", "18b", 0.0497, 0.3544, 0.2885]], "relaxed_in": "r²SCAN+U (U = 1.7 eV on Mn)", "starting_structure": "a calculated one from the Materials Cloud three-dimensional crystals database, as copied in the data set Massive Atomic Diversity"}, "values": {"band_gap_eV": 2.05, "gap_type": "indirect", "valence_top_at": "near k = (0, 0, 0.64)", "conduction_bottom_at": "Γ", "least_direct_gap_eV": 2.16, "least_direct_gap_at": "Γ", "band_gap_with_spin_orbit_eV": 2.05, "sizes_of_the_largest_moments_within_atomic_spheres_μB": {"Mn": 4.19}}, "ground_state": {"method": "r²SCAN+U", "program": "dft", "energy_above_hull_meV_per_atom": 14, "band_gap_eV": 1.19, "band_gap_with_spin_orbit_eV": 1.19, "magnetic_order": "antiferromagnetic"}, "notes_on_the_results": {"notes": ["At their nearest, the two edges' k-points lie 0.28 Å⁻¹ apart.", "Spin–orbit coupling doesn't change the gap in r²SCAN+U on this structure, and so is taken not to change HSE06's.", "The remaining notes are on the crystal's structure and ground state.", "Another structure of this formula, a measured one (COD 1004021) in space group R-3, lies 12 meV per atom below the crystal."]}, "run_times": {"this_property": ["HSE06 single point with band energies (10 atoms, 4×4×4 k-mesh, bands at 1 k-point, spin-polarised): 40 s on 16 vCPUs (AMD EPYC)."]}}